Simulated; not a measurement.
{"formula": "MnTiWO6", "space_group": "P-31c", "property": "effective masses", "method": {"name": "r²SCAN+U without spin–orbit coupling or phonons, as the bare bands' conductivity masses, averaged over each edge's carriers at 300 K", "program": "The DFT code and BoltzTraP2 26.3.1"}, "notes": ["A carrier's mass is the harmonic mean over directions.", "The distance to the next band is the least at one k-point, among the states within 0.1 eV of the edge.", "Spin–orbit coupling on its heavy atoms can change the masses markedly.", "The moments are held in their order, which a real crystal may have lost at 300 K. Another order, even of nearly the same energy, can halve or double a heavy mass.", "These masses can depend strongly on the U, and with the same U two codes differed by a quarter in one of our tests. Real carriers in such a crystal may hop as small polarons, which are left out.", "The remaining notes are on the crystal's structure and ground state.", "In our tests on oxides of divalent Mn or Ni, the gap in r²SCAN with a U was mostly too narrow, by up to 1.8 eV.", "r²SCAN+U can choose the wrong magnetic order, or give one to a crystal that really has none."], "caution": "Some of these results are doubtful; see the notes after them.", "structure": {"cell": {"a": 5.079, "c": 9.189}, "sites": [["Mn", "2b", 0, 0, 0], ["Ti", "2c", "1/3", "2/3", 0.25], ["W", "2d", "2/3", "1/3", 0.25], ["O", "12i", 0.006, 0.3613, 0.6363]], "relaxed_in": "r²SCAN+U (U = 1.7 eV on Mn, 1.4 eV on Ti and 3 eV on W)", "starting_structure": "a calculated one from the Alexandria database"}, "values": {"electron_mass_mₑ": 4.1, "electron_masses_by_direction_mₑ": {"in the ab plane": 3.2, "along c": 9.5}, "electron_density_of_states_mass_mₑ": 7.2, "effective_density_of_conduction_states_at_300_K_per_cm3": 4.9e+20, "conduction_bottom_at": "M", "distance_to_the_next_conduction_band_of_its_spin_eV": 0.01, "hole_mass_mₑ": 3.6, "hole_masses_by_direction_mₑ": {"in the ab plane": 2.9, "along c": 7.5}, "hole_density_of_states_mass_mₑ": 9.6, "effective_density_of_valence_states_at_300_K_per_cm3": 7.5e+20, "valence_top_at": "M", "distance_to_the_next_valence_band_of_its_spin_eV": 0.04}, "ground_state": {"method": "r²SCAN+U", "program": "dft", "energy_above_hull_meV_per_atom": 61, "magnetic_order": "antiferromagnetic"}, "notes_on_the_results": {"on_the_method": {"known_error": "We have no test on magnets or on bands as narrow as its electrons' and holes', whose masses depend strongly on the functional and the U, and whose real carriers often hop as small polarons."}}, "run_times": {"this_property": ["r²SCAN+U single point with band energies, 4 runs (18 atoms, 256 k-points, spin-polarised): from 18 s (bands at 56 k-points) to 49 s (bands at 320 k-points) on 16 vCPUs (AMD EPYC), summing to 2.4 min.", "BoltzTraP2, band interpolation and Boltzmann transport (18 atoms, 14 bands, 312 irreducible k-points): 8 s on 4 vCPUs (AMD EPYC).", "Together these used 38 vCPU-minutes."]}}